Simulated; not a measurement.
{"formula": "Na5ClF4", "space_group": "C2/m", "property": "relaxed structure and formation energy", "method": {"name": "r²SCAN", "program": "dft", "known_error": "On oxides and halides in our tests, it missed measured formation enthalpies by 0.07 eV per atom and volumes by 1% on average. Its competing phases and elements may have used any of our builds. Put on one zero, their energies agreed within 0.13 meV per atom in nine of ten, but about one magnetic run in fifty ended in another state."}, "notes": ["A learned potential took the relaxation's first steps, and DFT finished it. No distortion of lower symmetry was looked for, except any that an order of spins or orbitals brings, so the crystal may be unstable against one.", "The hull is built from a list of measured and predicted phases of these elements, in the same method. Most of those were relaxed by a learned potential and then loosely by DFT, which in a few left the potential's cell as it was.", "A label such as Na1 counts that element's sites, in the structure's order.", "The formation energy is relative to bcc Na, Cl₂ molecules and F₂ molecules.", "Our list of phases has no other structure of this formula, so none was compared.", "The gap of a halide in r²SCAN is typically 25 to 35% too narrow, by our tests."], "structure": {"cell": {"a": 11.037, "b": 3.385, "c": 8.649, "beta": 117.2}, "sites": [["Na", "2a", 0, 0, 0], ["Na", "4i", 0.2101, 0, 0.8238], ["Na", "4i", 0.3997, 0, 0.6489], ["Cl", "2c", 0, 0, 0.5], ["F", "4i", 0.1863, 0, 0.2629], ["F", "4i", 0.3984, 0, 0.0912]], "relaxed_in": "r²SCAN", "before_relaxation": {"source": "a calculated one from the Alexandria database", "space_group": "C2/m", "cell": {"a": 11.301, "b": 3.445, "c": 8.794, "beta": 117.39}, "sites": [["Na", "2a", 0, 0, 0], ["Na", "4i", 0.2102, 0, 0.822], ["Na", "4i", 0.4006, 0, 0.6471], ["Cl", "2c", 0, 0, 0.5], ["F", "4i", 0.1859, 0, 0.2657], ["F", "4i", 0.3977, 0, 0.091]]}}, "values": {"formation_energy_eV_per_atom": -2.723, "energy_above_hull_meV_per_atom": 58, "cohesive_energy_eV_per_atom": 3.74, "band_gap_eV": 5.26, "gap_is_direct": true, "least_direct_gap_eV": 5.26, "density_g_per_cm3": 2.62, "volume_Å3_per_atom": 14.37, "magnetic_order": "none", "dimensions_of_bonding": 3, "is_polar": false, "nearest_neighbours_Å": {"Na–F": 2.24, "Na–Cl": 2.66}, "neighbours": {"Na1": "6 F (2 at 2.26 and 4 at 2.36 Å) [NaF₆ octahedron]", "Na2": "5 F (1 at 2.30, 2 at 2.35 and 2 at 2.38 Å) and 1 Cl at 2.70 Å [NaF₅Cl octahedron]", "Na3": "4 F (2 at 2.24, 1 at 2.33 and 1 at 3.08 Å), 2 Cl at 2.66 Å and 1 Na at 3.09 Å [NaF₄Cl₂ octahedron, uneven bonds, angles 76 to 98°]", "Cl": "6 Na (4 at 2.66 and 2 at 2.70 Å)", "F1": "6 Na (5 at 2.24 to 2.35 and 1 at 3.08 Å)", "F2": "6 Na at 2.30 to 2.38 Å"}, "lowest_mixture_of_other_formulas": [{"formula": "NaF", "space_group": "Fm-3m", "share_of_atoms": 0.8, "formation_energy_eV_per_atom": -2.951, "structure_is_from": "the Materials Project"}, {"formula": "NaCl", "space_group": "Fm-3m", "share_of_atoms": 0.2, "formation_energy_eV_per_atom": -2.098, "structure_is_from": "the Materials Project"}], "energy_above_that_mixture_meV_per_atom": 58}, "notes_on_the_results": {"notes": ["Through its 6 F, Na1 shares edges with 12 Na, and corners with 6 Na (Na–F–Na 169 to 178°). Through its 1 Cl and 5 F, Na2 shares edges with 12 Na, and corners with 6 Na (Na–F/Cl–Na 175 to 180°). Through its 2 Cl and 4 F, Na3 shares edges with 12 Na, and corners with 6 Na (Na–F/Cl–Na 169 to 180°).", "The relaxed crystal is itself among the listed phases, one from Alexandria.", "No moments survive from a start with parallel spins.", "The band gap is direct, at Γ."]}, "run_times": {"relaxation_and_ground_state": ["The learned potential PET-MAD, first guess at the structure, which DFT may not use (10 atoms): 10 s on 4 vCPUs (AMD EPYC).", "r²SCAN single point, 2 runs (10 atoms): 11 s (81 k-points, spin-polarised) and 23 s (288 k-points) on 4 vCPUs (Intel Xeon).", "r²SCAN relaxation (10 atoms, 81 k-points, 4 steps): 11 s on 4 vCPUs (Intel Xeon).", "r²SCAN single point with band energies, 2 runs (10 atoms, 81 k-points): 14 s (bands at 31 k-points) and 19 s (bands at 132 k-points) on 4 vCPUs (Intel Xeon).", "Together these used 5.9 vCPU-minutes."]}}